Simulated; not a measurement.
{"formula": "LaPO4", "space_group": "P6_222", "property": "dielectric response", "method": {"name": "r²SCAN perturbation theory, at 0 K", "program": "dft", "known_error": "In our tests against measurements, in r²SCAN, electronic permittivities of main-group and closed-shell compounds were typically 4% too high (65 crystals), and static ones under 20 were 4% off (85, mostly measured at room temperature)."}, "notes": ["The indices and the reflectance, at normal incidence, hold well below the gap and above the vibrations, and the polarisability is by Clausius and Mossotti's relation. A single permittivity is a mean over directions, and the single index and the reflectance follow from the mean electronic permittivity. The principal indices are listed lowest first, and the birefringence is their spread.", "Tensors have x along a and y in the plane of a and b, and a Born tensor is that of the atom at its site's listed position, with a row for each direction of the field.", "The listed frequencies are harmonic, at Γ and transverse, with each degenerate set given once. Stability away from Γ wasn't calculated.", "The static permittivity is for a cell that keeps its shape, so it leaves out any part from a piezoelectric strain.", "The remaining notes are on the crystal's structure and ground state.", "A real form can lie above another if it is made at high pressure or temperature. DFT can also misrank two forms, as r²SCAN puts rutile above anatase, and hcp Co above bcc.", "The gap in r²SCAN is typically 20 to 30% too narrow, by our tests."], "structure": {"cell": {"a": 7.239, "c": 6.464}, "sites": [["La", "3c", 0.5, 0, 0], ["P", "3d", 0.5, 0, 0.5], ["O", "12k", 0.136, 0.4477, 0.3121]], "relaxed_in": "r²SCAN", "starting_structure": "a calculated one from the Materials Project"}, "values": {"static_permittivity": 8.38, "electronic_permittivity": 2.79, "ionic_permittivity": 5.59, "refractive_index": 1.67, "principal_refractive_indices": [1.639, 1.639, 1.728], "birefringence": 0.089, "reflectance_below_the_gap": 0.063, "electronic_polarisability_Å3_per_formula_unit": 8.71, "static_permittivity_tensor": [[7.76, 0, 0], [0, 7.76, 0], [0, 0, 9.62]], "electronic_permittivity_tensor": [[2.69, 0, 0], [0, 2.69, 0], [0, 0, 2.98]], "born_charges_e": [{"site": "La", "mean": 4.1, "tensor": [[3.06, 0, 0], [0, 4.98, 0], [0, 0, 4.25]]}, {"site": "P", "mean": 3.54, "tensor": [[2.71, 0, 0], [0, 3.7, 0], [0, 0, 4.22]]}, {"site": "O", "mean": -1.91, "tensor": [[-2.71, 0.06, -0.39], [-0.06, -0.91, 0.02], [-0.43, 0.08, -2.12]]}], "infrared_active_frequencies_cm-1": [117, 121, 148, 184, 205, 211, 233, 520, 570, 606, 993, 1032, 1039], "permittivity_that_each_adds": [0.01, 0.02, 0.93, 0.03, 1.91, 0.51, 1.43, 0.11, 0.0, 0.11, 0.33, 0.02, 0.18], "other_optical_frequencies_cm-1": [32, 104, 110, 136, 182, 197, 221, 222, 244, 367, 407, 451, 494, 539, 557, 619, 967, 978, 991, 1038, 1086], "highest_polar_longitudinal_frequency_cm-1": 1139}, "measured": ["Measured on LaPO4 (P21/c): highest zone-centre phonon 1092 cm⁻¹ (powder, 295 K, infrared absorption).", "Measured on LaPO4 (monazite, P21/c): refractive index 1.785 (at 589 nm, least principal value).", "Measured on LaPO4 (monazite, P21/c): refractive index 1.787 (at 589 nm, middle principal value).", "Measured on LaPO4 (monazite, P21/c): refractive index 1.84 (at 589 nm, greatest principal value).", "Measured on LaPO4 (P21/c): static permittivity 11.1 (ceramic, at microwave frequency).", "Measured on LaPO4 (P21/c): static permittivity 11.1 (ceramic, microwave frequency).", "Measured on LaPO4 (P21/c): static permittivity 10.4 (polycrystal, microwave resonance)."], "ground_state": {"method": "r²SCAN", "program": "dft", "energy_above_hull_meV_per_atom": 36, "magnetic_order": "none"}, "notes_on_the_results": {"notes": ["Of the 5.59 that the ions add to the mean permittivity, 1.91 comes from the vibration at 205 cm⁻¹ (kinetic energy 50% O, 39% La and 11% P), 1.43 from that at 233 cm⁻¹ (74% O and 16% La) and 0.93 from that at 148 cm⁻¹ (52% O, 28% La and 19% P). The polar vibrations' mean frequency, weighted by what each adds and taken over inverse squares, is 208 cm⁻¹.", "The lowest optical vibration's kinetic energy is 41% La, 38% O and 20% P, and the highest one's 58% O and 42% P.", "The remaining notes are on the crystal's structure and ground state.", "The crystal lies 36 meV per atom above another structure of this formula, a measured one (COD 9001647) in space group P2_1/c."]}, "run_times": {"this_property": ["r²SCAN DFPT Γ-point phonons, permittivity and Born charges with their ground state (18 atoms, 4×4×4 k-mesh, further k-points of its own for the field's response): 51 s on 16 vCPUs (AMD EPYC)."]}}